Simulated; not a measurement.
{"formula": "MgZnSe2", "space_group": "Cm", "property": "orbital make-up of the electronic states", "method": {"name": "r²SCAN+rVV10, with Löwdin's projections of the states", "program": "our DFT code", "known_error": "In our tests on 61 crystals, our DFT code and VASP agreed within 0.05 eV on a centre and 1 point on a share nine times in ten, but another choice of orbitals often changes a share by 10 to 60% of itself, and typically moves a centre by 0.1 eV, or by 0.3 for an early metal's d and 0.7 for a metal's p."}, "notes": ["Our DFT code projects the states on free atoms' orbitals, made orthogonal by Löwdin's method, and our own script averages over energy, so counts and shares are approximate.", "A shell's centre is the mean energy of the middle 80% of its filled states, over all its element's atoms, and its marks are the means around their 10% and 90% points. Its count includes its share of the bonds, so a formally empty shell has one too.", "In our tests against measurement (in arXiv:1505.05245 and arXiv:2007.11150), r²SCAN put the d states of Zn and Cd 1.6 to 3.2 eV too high.", "Energies are from the valence-band top, and states are counted down to −17 eV. A shell may have gaps between its marks, so its centre is a mean and needn't be a level. Weight in a distant band can pull a mark far out, and the centre too.", "The shares of the highest filled and the lowest empty state are means over any states that are degenerate with them. Those within 0.3 eV can differ, since a flatter band nearby can outweigh that state.", "These states are calculated without spin–orbit coupling, which would split Se 4p.", "The remaining notes are on the crystal's structure and ground state.", "The gap in r²SCAN+rVV10 is typically 20 to 30% too narrow, by our tests."], "caution": "Some of these results are doubtful; see the notes after them.", "values": {"filled_shells": {"Zn 3d": {"electrons_per_atom": 10.0, "centre_eV": -5.98, "lower_mark_eV": -6.2, "upper_mark_eV": -5.6}, "Se 4p": {"electrons_per_atom": 5.3, "centre_eV": -1.9, "lower_mark_eV": -4.2, "upper_mark_eV": -0.6}}, "shares_within_0.3_eV_of_the_valence_band_top_percent": {"Se 4p": 93, "Zn 3d": 4, "the rest": 3}, "shares_within_0.3_eV_of_the_conduction_band_bottom_percent": {"Se 4p": 7, "the rest": 93}, "shares_of_the_highest_filled_state_percent": {"Se 4p": 94, "Zn 3d": 4, "the rest": 2}, "shares_of_the_lowest_empty_state_percent": {"Se 4p": 2, "the rest": 98}}, "structure": {"cell": {"a": 13.559, "b": 4.079, "c": 7.104, "beta": 99.85}, "sites": [["Mg", "2a", 0, 0, 0], ["Mg", "2a", 0.2462, 0, 0.7406], ["Zn", "2a", 0.4946, 0, 0.492], ["Zn", "2a", 0.7485, 0, 0.2498], ["Se", "2a", 0.1914, 0, 0.0687], ["Se", "2a", 0.4372, 0, 0.8004], ["Se", "2a", 0.6782, 0, 0.5455], ["Se", "2a", 0.9321, 0, 0.3162]], "relaxed_in": "r²SCAN+rVV10", "starting_structure": "a calculated one from the Alexandria database"}, "ground_state": {"method": "r²SCAN+rVV10", "program": "our DFT code", "energy_above_hull_meV_per_atom": 26, "magnetic_order": "none"}, "notes_on_the_results": {"notes": ["The rest of the states lies in shells that aren't named, such as most elements' outer s, or in no orbital, as between the atoms. At the conduction-band bottom it is so large that the named shells are a poor description. Most metals' empty p shells aren't projected on, so their neighbours' counts and shares take in part of that weight."]}, "run_times": {"this_property": ["Our DFT code, r²SCAN+rVV10 single point with density of states (8 atoms, 196 k-points, 1,568-point k-mesh for the density of states): 67 s on 16 vCPUs (AMD EPYC)."]}}